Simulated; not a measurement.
{"formula": "Na2MnP2O7", "space_group": "P1", "property": "relaxed structure and formation energy", "method": {"name": "r²SCAN+U (U = 1.7 eV on Mn)", "program": "dft", "known_error": "On oxides and halides with a U in our tests, it missed measured formation enthalpies by 0.03 eV per atom and volumes by 1% on average. Its competing phases and elements may have used any of our builds. Put on one zero, their energies agreed within 0.13 meV per atom in nine of ten, but about one magnetic run in fifty ended in another state."}, "notes": ["The hull is built from a list of measured and predicted phases of these elements, in the same method. Most of those were relaxed by a learned potential and then loosely by DFT, which in a few left the potential's cell as it was.", "The energies of the metals with a U, and of O₂, F₂ and Cl₂, each have a shift that is fitted to measured formation enthalpies.", "A label such as Na1 counts that element's sites, in the structure's order.", "The formation energy is relative to bcc Na, Mn's fitted energy, black P (measured enthalpies usually start from red P or else from white P, which lies higher) and O₂'s fitted energy.", "In our tests on oxides of divalent Mn or Ni, the gap in r²SCAN with a U was mostly too narrow, by up to 1.8 eV.", "r²SCAN+U can choose the wrong magnetic order, or give one to a crystal that really has none."], "caution": "Some of these results are doubtful; see the notes after them.", "structure": {"cell": {"a": 6.662, "b": 9.561, "c": 11.008, "alpha": 64.92, "beta": 86.01, "gamma": 73.06}, "sites": [["Na", "1a", 0, 0, 0], ["Na", "1a", -0.0437, 0.6092, 0.3264], ["Na", "1a", 0.2207, 0.3972, 0.6029], ["Na", "1a", 0.336, 0.6526, 0.833], ["Na", "1a", 0.4415, 0.987, 0.9078], ["Na", "1a", 0.5581, 0.6917, 0.482], ["Na", "1a", 0.6293, 0.3131, 0.4396], ["Na", "1a", 0.7457, 0.357, 0.0553], ["Mn", "1a", 0.242, 1.001, 0.2289], ["Mn", "1a", 0.3131, 0.3926, 0.1841], ["Mn", "1a", 0.8636, 0.6016, 0.7505], ["Mn", "1a", 0.9451, 0.996, 0.7039], ["P", "1a", 0.0168, 0.7961, 0.5051], ["P", "1a", 0.1692, 0.1989, 0.4287], ["P", "1a", 0.2983, 0.3055, 0.9202], ["P", "1a", 0.4659, 0.944, 0.6553], ["P", "1a", 0.5132, 0.6813, 0.1667], ["P", "1a", 0.6702, 0.3147, 0.7591], ["P", "1a", 0.7175, 0.0455, 0.2805], ["P", "1a", 0.8936, 0.6828, 0.0121], ["O", "1a", 0.0396, 0.7892, 0.6456], ["O", "1a", 0.031, 0.5759, 0.1403], ["O", "1a", 0.1531, 0.2019, 0.2895], ["O", "1a", 0.1616, 0.4286, 0.7945], ["O", "1a", 0.2063, 0.8123, 0.4226], ["O", "1a", 0.2158, 0.1644, 0.0062], ["O", "1a", 0.2346, 0.3465, 0.4142], ["O", "1a", 0.2874, 0.9444, 0.7507], ["O", "1a", 0.3201, 0.8257, 0.1395], ["O", "1a", 0.3639, 0.0425, 0.5043], ["O", "1a", 0.3645, 0.3859, -0.0032], ["O", "1a", 0.4829, 0.5636, 0.1159], ["O", "1a", 0.5104, 0.2219, 0.8634], ["O", "1a", 0.5639, 0.3996, 0.6193], ["O", "1a", 0.5688, 0.7747, 0.6653], ["O", "1a", 0.57, 0.9535, 0.2755], ["O", "1a", 0.6139, 0.0279, 0.675], ["O", "1a", 0.6113, 0.2164, 0.266], ["O", "1a", 0.6164, 0.6002, 0.3071], ["O", "1a", 0.6767, 0.7697, 0.0613], ["O", "1a", 0.6968, 0.4298, 0.8145], ["O", "1a", 0.826, 0.9551, 0.4318], ["O", "1a", 0.8422, 0.5877, 0.9444], ["O", "1a", 0.868, 0.1771, 0.7803], ["O", "1a", 0.895, 0.0427, 0.185], ["O", "1a", 0.9463, 0.6502, 0.5199], ["O", "1a", 0.9738, 0.8208, 0.9159], ["O", "1a", 0.979, 0.1798, 0.5096]], "relaxed_in": "r²SCAN+U (U = 1.7 eV on Mn)", "before_relaxation": {"source": "a calculated one from the Materials Project", "space_group": "P1", "cell": {"a": 6.689, "b": 9.687, "c": 11.208, "alpha": 64.86, "beta": 86, "gamma": 73.2}, "sites": [["Na", "1a", 0, 0, 0], ["Na", "1a", 0.0093, 0.6234, 0.3211], ["Na", "1a", 0.1911, 0.3446, 0.6332], ["Na", "1a", 0.3491, 0.6303, 0.8394], ["Na", "1a", 0.4539, 0.9668, 0.9283], ["Na", "1a", 0.5588, 0.6603, 0.5017], ["Na", "1a", 0.6227, 0.3029, 0.4517], ["Na", "1a", 0.7715, 0.3361, 0.0793], ["Mn", "1a", 0.2446, 0.9733, 0.2491], ["Mn", "1a", 0.3183, 0.3717, 0.1971], ["Mn", "1a", 0.8614, 0.5895, 0.7631], ["Mn", "1a", 0.9391, 0.9878, 0.7104], ["P", "1a", 0.0095, 0.7748, 0.5215], ["P", "1a", 0.1627, 0.1862, 0.4381], ["P", "1a", 0.2992, 0.2872, 0.9364], ["P", "1a", 0.4579, 0.9398, 0.665], ["P", "1a", 0.5319, 0.6542, 0.1926], ["P", "1a", 0.6592, 0.306, 0.7667], ["P", "1a", 0.7209, 0.0225, 0.2926], ["P", "1a", 0.8931, 0.6721, 0.0196], ["O", "1a", 0.0363, 0.7757, 0.6575], ["O", "1a", 0.0482, 0.5701, 0.139], ["O", "1a", 0.1472, 0.1869, 0.3009], ["O", "1a", 0.1558, 0.4023, 0.8133], ["O", "1a", 0.2006, 0.7803, 0.4386], ["O", "1a", 0.226, 0.1418, 0.0256], ["O", "1a", 0.2356, 0.3304, 0.4234], ["O", "1a", 0.2804, 0.9518, 0.7597], ["O", "1a", 0.3286, 0.791, 0.1675], ["O", "1a", 0.351, 0.0256, 0.516], ["O", "1a", 0.3585, 0.3746, 0.0078], ["O", "1a", 0.5079, 0.5268, 0.1529], ["O", "1a", 0.5161, 0.2058, 0.8814], ["O", "1a", 0.5383, 0.3823, 0.6336], ["O", "1a", 0.5586, 0.7673, 0.6854], ["O", "1a", 0.5695, 0.9336, 0.2883], ["O", "1a", 0.6089, 0.0285, 0.6717], ["O", "1a", 0.6193, 0.1945, 0.2728], ["O", "1a", 0.6481, 0.5841, 0.3264], ["O", "1a", 0.6799, 0.7487, 0.0781], ["O", "1a", 0.6838, 0.4267, 0.815], ["O", "1a", 0.8252, 0.9361, 0.4437], ["O", "1a", 0.838, 0.5755, 0.9556], ["O", "1a", 0.8643, 0.1759, 0.7825], ["O", "1a", 0.9039, 0.0111, 0.2015], ["O", "1a", 0.9304, 0.631, 0.5431], ["O", "1a", 0.9518, 0.819, 0.9196], ["O", "1a", 0.9707, 0.172, 0.5182]]}}, "values": {"formation_energy_eV_per_atom": -2.487, "energy_above_hull_meV_per_atom": 2, "band_gap_eV": 3.76, "gap_is_direct": false, "least_direct_gap_eV": 3.78, "density_g_per_cm3": 3.01, "volume_Å3_per_atom": 12.63, "magnetic_order": "ferrimagnetic", "kind_of_order_is_decided_in_this_method": true, "net_moment_μB_per_formula_unit": 0.0, "dimensions_of_bonding": 3, "is_polar": true, "nearest_neighbours_Å": {"P–O": 1.51, "Mn–O": 2.08, "Na–O": 2.21}, "neighbours": {"Na1": "5 O at 2.27 to 2.44 Å", "Na2 and Na3": "4 O at 2.21 to 2.48 Å [NaO₄, with angles of 79 to 170°; 1 more O at 3.09 to 3.10 Å]", "Na4": "8 O at 2.38 to 3.01 Å [2 more O at 3.46 to 3.56 Å]", "Na5": "6 O at 2.26 to 2.65 Å", "Na6 and Na8": "6 O at 2.28 to 2.62 Å", "Na7": "6 O at 2.31 to 2.88 Å [NaO₆ octahedron, uneven bonds, angles 75 to 105°; 3 more O at 3.33 to 3.36 Å]", "Mn1 and Mn4": "6 O at 2.15 to 2.28 Å [MnO₆ octahedron, angles 78 to 101°]", "Mn2 and Mn3": "6 O at 2.08 to 2.43 Å [MnO₆ octahedron, uneven bonds, angles 64 to 107°]", "P1, P2, P3, P4, P5, P6, P7 and P8": "4 O at 1.51 to 1.67 Å", "O1": "1 P at 1.54 Å, 2 Mn at 2.24 and 2.28 Å and 1 Na at 2.58 Å", "O2, O5, O23, O24 and O28": "1 P at 1.51 Å, 1 Mn at 2.08 to 2.19 Å and 1 Na at 2.21 to 2.33 Å", "O3": "1 P at 1.53 Å and 2 Mn at 2.20 and 2.23 Å", "O4, O21, O25 and O27": "1 P at 1.51 to 1.53 Å, 1 Mn at 2.10 to 2.28 Å and 2 Na (1 at 2.25 to 2.46 and 1 at 2.62 to 2.90 Å)", "O6, O8, O9, O11, O15 and O18": "1 P at 1.52 to 1.53 Å, 1 Mn at 2.09 to 2.27 Å and 2 Na at 2.30 to 2.58 Å", "O7 and O26": "1 P at 1.54 Å, 3 Na at 2.32 to 2.58 Å and 1 Mn at 2.43 Å", "O10 and O22": "2 P at 1.60 to 1.62 Å (133 to 135° apart)", "O12": "1 P at 1.52 Å, 1 Mn at 2.11 Å (P–O–Mn 133°) and 2 Na at 2.52 and 3.01 Å", "O13 and O20": "2 P at 1.63 to 1.67 Å (127 to 128° apart) and 1 Na at 2.26 to 2.27 Å", "O14 and O19": "1 P at 1.51 Å and 3 Na at 2.31 to 2.54 Å", "O16": "1 P at 1.52 Å, 1 Mn at 2.15 Å (P–O–Mn 138°) and 1 Na at 2.59 Å", "O17": "1 P at 1.52 Å, 1 Mn at 2.16 Å (P–O–Mn 141°) and 2 Na at 2.65 and 2.88 Å"}, "shortest_distances_of_other_pairs_Å": {"Na–P": 2.97, "Na–Na": 3.03, "Na–Mn": 3.09, "Mn–Mn": 3.73}, "lowest_mixture_of_other_formulas": [{"formula": "NaMnPO4", "space_group": "Pnma", "share_of_atoms": 0.583, "formation_energy_eV_per_atom": -2.485, "structure_is_from": "the Materials Project"}, {"formula": "NaPO3", "space_group": "P-1", "share_of_atoms": 0.417, "formation_energy_eV_per_atom": -2.496, "structure_is_from": "the Materials Project"}], "energy_above_that_mixture_meV_per_atom": 2}, "notes_on_the_results": {"notes": ["DFT reaches this structure both by itself and after a learned potential has taken the relaxation's first steps. No distortion of lower symmetry was looked for, except any that an order of spins or orbitals brings, so the crystal may be unstable against one.", "The crystal's relaxation moved far from the starting structure.", "Through its 4 to 8 O, each Na shares faces with 0 to 1 Na and 0 to 1 Mn, edges with 0 to 2 Na, 1 to 3 Mn and 0 to 3 P, and corners with 2 to 4 Na, 0 to 2 Mn and 2 to 6 P. Through its 6 O, each Mn shares a face with 0 to 1 Na, edges with 2 to 5 Na and 0 to 1 P, and corners with 1 to 2 Na, 1 Mn (Mn–O–Mn 113 to 115°) and 4 to 6 P. Through its 4 O, each P shares edges with 0 to 2 Na and 0 to 1 Mn, and corners with 2 to 7 Na, 2 to 3 Mn and 1 P (P–O–P 127 to 135°).", "Another structure of this formula, one from the Materials Project in space group P-1, lies 1 meV per atom above the crystal, which counts as a tie, and its volume is about 4% smaller.", "The relaxed crystal is itself among the listed phases, one from the Materials Project, and the Materials Project or the COD lists a sample in its space group.", "Its opposed Mn moments are equal, as in an antiferromagnet, and it counts as ferrimagnetic only because no symmetry relates their sites.", "Occupations of the d shells' natural orbitals, out of 1 for each spin, with U = 1.7 eV on Mn: Mn1, majority 1.00 × 3, 0.99 × 2 and minority 0.08, 0.07, 0.02 × 3; Mn2, majority 1.00 × 3, 0.99 × 2 and minority 0.09, 0.08, 0.03, 0.02 × 2; Mn3, majority 1.00 × 3, 0.99 × 2 and minority 0.09, 0.08, 0.03 × 2, 0.02; Mn4, majority 1.00 × 3, 0.99 × 2 and minority 0.08, 0.07, 0.02 × 3.", "The band gap runs from the top of the valence bands at the zone-boundary point k = (0, 0, 0.5) in the spin of the negative moments to the bottom of the conduction bands at Γ in the other. The least direct gap within one spin lies at Γ. Here k is in the reciprocal axes of the conventional cell."]}, "run_times": {"relaxation_and_ground_state": ["The learned potential PET-OMat, first guess at the structure, which DFT may not use (48 atoms): 30 s on 4 vCPUs (AMD EPYC).", "r²SCAN+U single point, 45 runs (spin-polarised): from 21 s (48 atoms, 18 k-points, light settings) to 4.1 min (96 atoms, 48 k-points) on 16 vCPUs, summing to 34 min.", "r²SCAN+U relaxation, 2 runs (48 atoms, spin-polarised, 7 steps): 72 s (18 k-points) and 83 s (12 k-points) on 16 vCPUs.", "r²SCAN+U single point with band energies, 2 runs (48 atoms, 96 k-points, spin-polarised): 2.3 min (bands at 22 k-points) and 3.6 min (bands at 84 k-points) on 16 vCPUs (AMD EPYC).", "Together these used 11 vCPU-hours."]}}